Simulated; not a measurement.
{"material": "In(101) on LiYF₄(101) (scheelite structure)", "family": "metal films on oxides and halides", "design": {"metal": "In(101)", "substrate": "LiYF4(101)"}, "interface": "In(101) on LiYF₄(101) (scheelite structure)", "metal_structure": "body-centred tetragonal", "model": "A clean film on a clean face, at 0 K. It is strained to a common cell with at least six of its atoms to a layer, and never to a smaller one or a multiple of that, even where the two lattices match, so it usually meets the face at many different sites. The work of adhesion is the work to part them, or twice the metal's surface energy if that is less. The contact angle follows from it by the Young–Dupré equation.", "method": "r²SCAN+rVV10 with PAW at 450 eV, in the DFT code. The learned potential PET-MAD searched for the face's reconstruction and the film's placing, and DFT relaxed the lowest that it found, with the ceramic's lower half held and the film's outer layers rigid. There is no dipole correction. Each material's crystal and surface energy, and an insulator's band edges, were calculated once beforehand, and aren't among this design's timed runs.", "check_against_measurements": {"summary": "The work of adhesion was compared with published wetting, mostly read at second hand (Harding 1970, Ogino 1973, Li 1992, Gladkikh 2015, and others). Nearly all is of liquid drops, whose works were divided by 0.78, the median ratio of the liquids' measured tensions to the calculated surface energies. On 46 pairs, changes were 0.73 J/m² off, against 0.84 for predicting none, but changes of substrate alone were no better than predicting none, and Fe, Co and Ni on silica came out about 1 J/m² too low. So the least change is supported only for a change of metal. A single contact angle, fitted to all pairs, does better, at 0.60. Pairs that reacted in the laboratory were left out, though some are allowed here, such as Ti on MgO. The angle was not scored, and the height and the barrier are unchecked. Three pairs that were found later, on Y₂O₃ and BaTiO₃, were missed by 0.4 to 0.6 J/m², and leave those figures nearly as they are. Only 16 of the listed crystals were compared, so the rest are unchecked, as are films of Sb, Bi and compounds.", "properties": {"work of adhesion": {"bar": "missed, with an error in a change of 0.73 J/m² where at most 0.45 was allowed, and 73% of signs right where 80% were needed", "least_change_taken_as_resolved": "0.8 J/m²"}}, "failed": {"a work of adhesion's change between two substrates": "an error in a change of 0.68 J/m², against a bar of 0.45 and 0.60 for predicting no change"}}, "work_of_adhesion_J_per_m2": 0.29, "work_to_part_J_per_m2": 0.29, "work_to_part_before_sides_relax_J_per_m2": 0.32, "work_to_part_by_PET_MAD_J_per_m2": 0.18, "given_back_as_sides_relax_J_per_m2": {"film": 0.01, "ceramic": 0.02}, "contact_angle_degrees": 116, "metal_surface_energy_J_per_m2": 0.52, "ceramic_surface_energy_mean_of_both_faces_J_per_m2": 0.81, "first_layer_above_highest_ceramic_atom_angstrom": 2.52, "first_layer_to_nearest_ceramic_atom": {"In–F": {"least_angstrom": 2.63, "mean_angstrom": 3.29, "film_atoms": 10, "film_atoms_near_the_least": 3, "near_means_within_angstrom": 0.35}, "In–Li": {"least_angstrom": 3.3, "mean_angstrom": 3.71, "film_atoms": 10, "film_atoms_near_the_least": 4, "near_means_within_angstrom": 0.35}, "In–Y": {"least_angstrom": 4.11, "mean_angstrom": 4.56, "film_atoms": 10, "film_atoms_near_the_least": 3, "near_means_within_angstrom": 0.35}}, "in_the_top_angstrom_of_a_cell_of_the_bare_face": "2 F and 1 Li", "area_angstrom2": 91.4, "film_principal_strains": [0.0109, -0.0486], "angle_as_laid_between_film_shortest_in_plane_bond_and_face_shortest_repeat_degrees": 49.1, "k_mesh": [4, 2, 1], "electron_barrier_with_HSE06_edges_eV": 3.59, "ceramic_HSE06_gap_on_its_mesh_eV": 10.41, "barrier_range_over_the_middle_atoms_eV": 0.43, "barrier_definition": "The bulk's HSE06 conduction edge, lined up on the electrostatic potential at the slab's middle atoms, less the slab's r²SCAN+rVV10 Fermi level. The range is the span of those atoms' line-ups. That span is between single sites of a thin, relaxed slab, and isn't the mean's error. In 173 test designs the innermost atoms alone moved the mean by at most about 0.25 eV.", "bulk_HSE06_and_r2SCAN_edges_seconds_on_16_CPUs": 134, "crystals": ["LiYF₄ is indexed in I41/a, with a = 5.135 Å, c = 10.692 Å, as DFT relaxed it. It started from the Crystallography Open Database's entry 2001129, which PET-MAD relaxed first."], "structure_relaxed_by_PET_MAD": {"cell_angstrom": [[-4.423, 4.712, 0.0], [-10.542, -9.424, 0.0], [0.0, 0.0, 30.683]], "elements": ["F", "F", "F", "Li", "Li", "Li", "F", "F", "F", "F", "F", "F", "F", "F", "F", "Y", "Y", "Y", "Y", "Y", "Y", "F", "F", "F", "F", "F", "F", "F", "F", "F", "Li", "Li", "Li", "F", "F", "F", "F", "F", "F", "Li", "Li", "Li", "F", "F", "F", "F", "F", "F", "F", "F", "F", "Y", "Y", "Y", "Y", "Y", "Y", "F", "F", "F", "F", "F", "F", "F", "F", "F", "Li", "Li", "Li", "F", "F", "F", "In", "In", "In", "In", "In", "In", "In", "In", "In", "In", "In", "In", "In", "In", "In", "In", "In", "In", "In", "In", "In", "In", "In", "In", "In", "In", "In", "In", "In", "In", "In", "In", "In", "In", "In", "In", "In", "In", "In", "In"], "positions_angstrom": [[-7.404, -1.295, 5.5], [-9.444, -6.007, 5.5], [-5.364, 3.417, 5.5], [-7.94, -5.251, 6.134], [-14.402, -5.251, 6.134], [-5.9, -0.539, 6.134], [-11.402, -4.391, 6.428], [-2.9, 0.321, 6.428], [-4.94, -4.391, 6.428], [-11.084, -1.735, 6.702], [-13.123, -6.447, 6.702], [-4.621, -1.735, 6.702], [-9.607, -8.333, 6.956], [-5.528, 1.091, 6.956], [-7.568, -3.621, 6.956], [-8.837, -1.708, 7.017], [-10.877, -6.42, 7.017], [-2.375, -1.708, 7.017], [-12.082, -3.192, 8.127], [-3.58, 1.52, 8.127], [-5.619, -3.192, 8.127], [-8.958, -6.012, 8.118], [-4.878, 3.411, 8.118], [-6.918, -1.301, 8.118], [-9.811, -3.22, 8.408], [-11.851, -7.932, 8.408], [-7.771, 1.492, 8.408], [-9.506, -0.545, 8.845], [-11.546, -5.257, 8.845], [-3.044, -0.545, 8.845], [-8.845, -4.564, 9.305], [-0.343, 0.148, 9.305], [-6.805, 0.148, 9.305], [-13.686, -3.702, 9.685], [-5.184, 1.01, 9.685], [-7.224, -3.702, 9.685], [-11.651, -2.188, 10.161], [-3.147, 2.535, 10.154], [-5.19, -2.177, 10.147], [-10.004, -1.358, 10.424], [-12.036, -6.077, 10.43], [-3.543, -1.356, 10.419], [-7.344, -0.612, 10.941], [-9.389, -5.337, 10.942], [-0.876, -0.601, 10.963], [-9.083, -2.682, 11.376], [-11.121, -7.388, 11.418], [-7.039, 2.05, 11.383], [-12.003, -4.647, 11.743], [-3.496, 0.077, 11.726], [-5.536, -4.644, 11.726], [-8.847, -7.417, 11.653], [-4.767, 2.027, 11.644], [-6.811, -2.695, 11.639], [-10.027, -4.188, 12.756], [-1.542, 0.523, 12.793], [-7.997, 0.537, 12.755], [-11.329, -2.333, 12.907], [-2.839, 2.391, 12.9], [-4.883, -2.315, 12.865], [-9.848, -8.868, 13.122], [-5.774, 0.558, 13.081], [-7.8, -4.159, 13.085], [-7.536, -1.501, 13.366], [-9.516, -6.21, 13.382], [-5.481, 3.203, 13.386], [-6.481, -5.358, 13.518], [-12.953, -5.358, 13.524], [-4.456, -0.642, 13.425], [-11.456, -4.679, 14.358], [-3.043, 0.051, 14.342], [-9.448, 0.134, 14.35], [-9.052, 0.931, 16.731], [-11.072, 3.393, 16.915], [-12.103, 0.185, 17.032], [-9.775, -2.199, 16.992], [-15.219, -0.62, 16.696], [-12.861, -2.864, 16.895], [-15.67, -4.056, 17.033], [-13.627, -6.518, 17.094], [-18.628, -5.006, 16.793], [-16.616, -7.471, 16.874], [-7.197, 0.458, 19.692], [-9.422, 2.783, 19.72], [-10.177, -0.479, 19.744], [-12.424, 1.87, 19.763], [-13.229, -1.378, 19.765], [-11.037, -3.758, 19.721], [-14.011, -4.705, 19.769], [-16.192, -2.326, 19.759], [-16.99, -5.706, 19.726], [-19.178, -3.352, 19.769], [-7.815, 2.286, 22.483], [-10.026, 4.642, 22.483], [-10.808, 1.344, 22.483], [-8.596, -1.012, 22.483], [-13.8, 0.402, 22.483], [-11.589, -1.954, 22.483], [-14.582, -2.897, 22.483], [-12.371, -5.253, 22.483], [-17.575, -3.839, 22.483], [-15.364, -6.195, 22.483], [-9.027, 0.69, 25.182], [-11.238, 3.046, 25.182], [-12.02, -0.253, 25.182], [-9.808, -2.609, 25.182], [-15.012, -1.195, 25.182], [-12.801, -3.551, 25.182], [-15.794, -4.493, 25.182], [-18.005, -2.137, 25.182], [-18.787, -5.436, 25.182], [-16.576, -7.792, 25.182]]}, "structure_relaxed_by_DFT": {"cell_angstrom": [[-4.423, 4.712, 0.0], [-10.542, -9.424, 0.0], [0.0, 0.0, 30.683]], "elements": ["F", "F", "F", "Li", "Li", "Li", "F", "F", "F", "F", "F", "F", "F", "F", "F", "Y", "Y", "Y", "Y", "Y", "Y", "F", "F", "F", "F", "F", "F", "F", "F", "F", "Li", "Li", "Li", "F", "F", "F", "F", "F", "F", "Li", "Li", "Li", "F", "F", "F", "F", "F", "F", "F", "F", "F", "Y", "Y", "Y", "Y", "Y", "Y", "F", "F", "F", "F", "F", "F", "F", "F", "F", "Li", "Li", "Li", "F", "F", "F", "In", "In", "In", "In", "In", "In", "In", "In", "In", "In", "In", "In", "In", "In", "In", "In", "In", "In", "In", "In", "In", "In", "In", "In", "In", "In", "In", "In", "In", "In", "In", "In", "In", "In", "In", "In", "In", "In", "In", "In"], "positions_angstrom": [[-7.404, -1.295, 5.5], [-9.444, -6.007, 5.5], [-5.364, 3.417, 5.5], [-7.94, -5.251, 6.134], [-14.402, -5.251, 6.134], [-5.9, -0.539, 6.134], [-11.402, -4.391, 6.428], [-2.9, 0.321, 6.428], [-4.94, -4.391, 6.428], [-11.084, -1.735, 6.702], [-13.123, -6.447, 6.702], [-4.621, -1.735, 6.702], [-9.607, -8.333, 6.956], [-5.528, 1.091, 6.956], [-7.568, -3.621, 6.956], [-8.837, -1.708, 7.017], [-10.877, -6.42, 7.017], [-2.375, -1.708, 7.017], [-12.082, -3.192, 8.127], [-3.58, 1.52, 8.127], [-5.619, -3.192, 8.127], [-8.958, -6.012, 8.118], [-4.878, 3.411, 8.118], [-6.918, -1.301, 8.118], [-9.811, -3.22, 8.408], [-11.851, -7.932, 8.408], [-7.771, 1.492, 8.408], [-9.506, -0.545, 8.845], [-11.546, -5.257, 8.845], [-3.044, -0.545, 8.845], [-8.845, -4.564, 9.305], [-0.343, 0.148, 9.305], [-6.805, 0.148, 9.305], [-13.686, -3.702, 9.685], [-5.184, 1.01, 9.685], [-7.224, -3.702, 9.685], [-11.654, -2.15, 10.101], [-3.149, 2.563, 10.103], [-5.192, -2.143, 10.092], [-10.007, -1.351, 10.452], [-12.04, -6.056, 10.465], [-3.553, -1.333, 10.464], [-7.314, -0.632, 10.92], [-9.35, -5.341, 10.935], [-0.854, -0.605, 10.945], [-9.067, -2.666, 11.386], [-11.104, -7.367, 11.412], [-7.024, 2.056, 11.371], [-11.902, -4.542, 11.579], [-3.428, 0.159, 11.62], [-5.448, -4.548, 11.555], [-8.816, -7.412, 11.664], [-4.744, 2.033, 11.654], [-6.782, -2.702, 11.651], [-10.034, -4.186, 12.753], [-1.543, 0.539, 12.78], [-8.008, 0.527, 12.726], [-11.313, -2.297, 12.875], [-2.824, 2.432, 12.869], [-4.852, -2.283, 12.826], [-9.82, -8.879, 13.062], [-5.757, 0.565, 13.037], [-7.778, -4.169, 13.044], [-7.451, -1.484, 13.361], [-9.47, -6.198, 13.382], [-5.426, 3.228, 13.377], [-6.684, -5.428, 13.834], [-13.163, -5.428, 13.854], [-4.612, -0.69, 13.7], [-11.539, -4.699, 14.235], [-3.07, 0.056, 14.248], [-9.521, 0.088, 14.203], [-9.041, 1.111, 16.738], [-11.165, 3.521, 16.695], [-12.108, 0.38, 16.816], [-9.834, -2.029, 16.779], [-15.248, -0.46, 16.724], [-12.934, -2.71, 16.731], [-15.649, -4.114, 16.802], [-13.549, -6.556, 16.951], [-18.683, -4.976, 16.853], [-16.559, -7.348, 16.604], [-7.258, 0.469, 19.445], [-9.493, 2.812, 19.53], [-10.296, -0.448, 19.518], [-12.513, 1.93, 19.511], [-13.352, -1.281, 19.513], [-11.149, -3.661, 19.516], [-14.036, -4.7, 19.501], [-16.239, -2.384, 19.548], [-17.014, -5.735, 19.523], [-19.252, -3.353, 19.556], [-7.787, 2.223, 22.176], [-9.998, 4.579, 22.176], [-10.78, 1.281, 22.176], [-8.568, -1.075, 22.176], [-13.773, 0.339, 22.176], [-11.561, -2.017, 22.176], [-14.554, -2.96, 22.176], [-12.343, -5.316, 22.176], [-17.547, -3.902, 22.176], [-15.336, -6.258, 22.176], [-8.999, 0.627, 24.875], [-11.21, 2.983, 24.875], [-11.992, -0.316, 24.875], [-9.78, -2.672, 24.875], [-14.984, -1.258, 24.875], [-12.773, -3.614, 24.875], [-15.766, -4.556, 24.875], [-17.977, -2.2, 24.875], [-18.759, -5.499, 24.875], [-16.548, -7.855, 24.875]]}, "run_times": ["search of a film's placings with PET-MAD (112 atoms): 95 s on 16 vCPUs (AMD EPYC).", "r²SCAN+rVV10 relaxation of a slab, 5 runs (40 to 112 atoms): 58 to 409 s each on 16 vCPUs (AMD EPYC, Intel Xeon).", "r²SCAN+rVV10 levels of a slab (112 atoms): 85 s on 16 vCPUs (AMD EPYC)."]}